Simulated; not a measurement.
{"formula": "Y2Rh12As7", "space_group": "P-3", "property": "plasma frequency and Fermi velocity", "method": {"name": "r²SCAN", "program": "The DFT code and BoltzTraP2 26.3.1", "known_error": "In our tests on 28 metals, its plasma frequencies missed the measured ones by 13% in the median and were mostly too high, most of all in the magnets Fe and FeSn, at 1.7 and 2.6 times the measured."}, "notes": ["BoltzTraP2 interpolated the bands from 941 irreducible k-points. The sums over the Fermi surface are at 300 K, without spin–orbit coupling. The plasma frequency is Drude's, unscreened. All electrons are taken to have one mean free path λ, which isn't calculated. Correlations that make electrons heavier are left out."], "values": {"plasma_frequency_eV": 2.2, "rms_fermi_velocity_1e5_m_per_s": 2.12, "resistivity_times_mean_free_path_1e-16_ohm_m2": 25.0, "lowest_plasma_frequency_eV": 1.86, "highest_plasma_frequency_eV": 2.75, "resistivity_times_mean_free_path_along_best_axis_1e-16_ohm_m2": 16.8, "resistivity_times_mean_free_path_along_worst_axis_1e-16_ohm_m2": 33.1}, "structure": {"cell": {"a": 9.883, "c": 3.905}, "sites": [["Y", "2d", "1/3", "2/3", 0.2526], ["Rh", "6g", 0.066, 0.4478, 0.7507], ["Rh", "6g", 0.114, 0.2638, 0.254], ["As", "1a", 0, 0, 0], ["As", "6g", 0.1183, 0.7128, 0.7492]], "relaxed_in": "r²SCAN", "starting_structure": "a calculated one from the Alexandria database"}, "ground_state": {"method": "r²SCAN", "program": "dft", "energy_above_hull_meV_per_atom": 4, "magnetic_order": "none"}, "notes_on_the_results": {"notes": ["The plasma frequency is 1.86 eV in the ab plane and 2.75 along c, with a root mean square of 2.20. On their own k-mesh, these sums have 0.65 states per eV and atom at the Fermi level.", "The resistivity times λ is 33.1 × 10⁻¹⁶ Ω m² in the ab plane and 16.8 along c, with a harmonic mean of 25.0."]}, "run_times": {"this_property": ["r²SCAN single point with band energies, 8 runs (21 atoms, 160 k-points): from 21 s (bands at 55 k-points) to 2.3 min (bands at 320 k-points) on 16 vCPUs (Intel Xeon), summing to 8.9 min.", "BoltzTraP2, band interpolation and Boltzmann transport, 4 runs (21 atoms, 8 bands): from 3 s (128 irreducible k-points) to 8 s (941 irreducible k-points) on 4 vCPUs (AMD EPYC), summing to 19 s.", "Together these used 2.4 vCPU-hours."]}}